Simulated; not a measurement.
{"formula": "Sr2ZnSi2O7", "space_group": "P-42_1m", "property": "infrared spectrum", "method": {"name": "r²SCAN, from the harmonic vibrations at Γ and the Born charges", "program": "dft", "known_error": "In our tests of r²SCAN on 200 measured infrared and Raman lines of 41 crystals, half of the frequencies were within 1.6% and nine in ten within 7%, soft ones worst, but no intensity was compared with a measurement."}, "notes": ["By symmetry, the optical modes are 10A1 + 7B1, seen in Raman spectra alone; 10B2 + 18E, seen in both Raman and infrared spectra; and 6A2, seen in neither.", "Only a few kinds of bond are examined in naming a mode's motion, so it may also stretch others.", "The lines are at their harmonic, transverse frequencies. Stability away from Γ wasn't calculated. Intensities are areas, averaged over directions and for a mole of the formula as it's written. A relative one has the largest as 100, and is null where symmetry forbids the line. Brackets give the direction of the field that is absorbed. Only the main shares of the kinetic energy are given.", "The remaining notes are on the crystal's structure and ground state.", "The gap in r²SCAN is typically 20 to 30% too narrow, by our tests."], "caution": "Some of these results are doubtful; see the notes after them.", "values": {"infrared_active_lines": 28, "strongest_line_cm-1": 900, "its_intensity_km_per_mol": 1481, "total_intensity_km_per_mol": 6827, "highest_polar_longitudinal_frequency_cm-1": 1072, "lines": [{"frequency_cm-1": 74, "symmetry": "B1", "relative_intensity": null, "raman_active": true, "kinetic_energy": "Sr 90%"}, {"frequency_cm-1": 85, "symmetry": "E (⊥ c)", "relative_intensity": 0, "raman_active": true, "kinetic_energy": "Sr 48%, O 32%"}, {"frequency_cm-1": 103, "symmetry": "A2", "relative_intensity": null, "raman_active": false, "kinetic_energy": "Sr 75%, O 23%"}, {"frequency_cm-1": 115, "symmetry": "A1", "relative_intensity": null, "raman_active": true, "kinetic_energy": "Sr 99%"}, {"frequency_cm-1": 122, "symmetry": "E (⊥ c)", "relative_intensity": 3, "raman_active": true, "kinetic_energy": "Sr 68%, Zn 18%"}, {"frequency_cm-1": 129, "symmetry": "E (⊥ c)", "relative_intensity": 10, "raman_active": true, "kinetic_energy": "Sr 60%, O 18%"}, {"frequency_cm-1": 129, "symmetry": "B1", "relative_intensity": null, "raman_active": true, "kinetic_energy": "Zn 81%"}, {"frequency_cm-1": 143, "symmetry": "E (⊥ c)", "relative_intensity": 7, "raman_active": true, "kinetic_energy": "Zn 34%, O 27%, Sr 26%"}, {"frequency_cm-1": 148, "symmetry": "B2 (∥ c)", "relative_intensity": 4, "raman_active": true, "kinetic_energy": "Zn 48%, Sr 42%"}, {"frequency_cm-1": 154, "symmetry": "A1", "relative_intensity": null, "raman_active": true, "kinetic_energy": "Sr 84%"}, {"frequency_cm-1": 158, "symmetry": "B1", "relative_intensity": null, "raman_active": true, "kinetic_energy": "O 80%, Si 18%", "motion": "turns Si₂O₇ groups"}, {"frequency_cm-1": 173, "symmetry": "A2", "relative_intensity": null, "raman_active": false, "kinetic_energy": "O 59%, Sr 24%, Si 18%", "motion": "turns Si₂O₇ groups"}, {"frequency_cm-1": 178, "symmetry": "B2 (∥ c)", "relative_intensity": 3, "raman_active": true, "kinetic_energy": "Sr 59%, Zn 23%"}, {"frequency_cm-1": 183, "symmetry": "E (⊥ c)", "relative_intensity": 3, "raman_active": true, "kinetic_energy": "O 79%", "motion": "bends Si₂O₇ groups"}, {"frequency_cm-1": 197, "symmetry": "E (⊥ c)", "relative_intensity": 1, "raman_active": true, "kinetic_energy": "O 67%, Si 16%, Zn 15%"}, {"frequency_cm-1": 204, "symmetry": "A1", "relative_intensity": null, "raman_active": true, "kinetic_energy": "O 60%, Si 34%", "motion": "shifts Si₂O₇ groups"}, {"frequency_cm-1": 208, "symmetry": "E (⊥ c)", "relative_intensity": 21, "raman_active": true, "kinetic_energy": "Sr 47%, O 42%"}, {"frequency_cm-1": 225, "symmetry": "B2 (∥ c)", "relative_intensity": 23, "raman_active": true, "kinetic_energy": "Sr 46%, O 33%"}, {"frequency_cm-1": 247, "symmetry": "A1", "relative_intensity": null, "raman_active": true, "kinetic_energy": "O 82%", "motion": "bends Si₂O₇ groups"}, {"frequency_cm-1": 252, "symmetry": "A2", "relative_intensity": null, "raman_active": false, "kinetic_energy": "O 99%", "motion": "bends Si₂O₇ groups"}, {"frequency_cm-1": 258, "symmetry": "E (⊥ c)", "relative_intensity": 10, "raman_active": true, "kinetic_energy": "Zn 47%, O 39%"}, {"frequency_cm-1": 264, "symmetry": "B2 (∥ c)", "relative_intensity": 0, "raman_active": true, "kinetic_energy": "O 87%", "motion": "bends Si₂O₇ groups"}, {"frequency_cm-1": 268, "symmetry": "B1", "relative_intensity": null, "raman_active": true, "kinetic_energy": "O 99%", "motion": "bends Si₂O₇ groups"}, {"frequency_cm-1": 303, "symmetry": "A1", "relative_intensity": null, "raman_active": true, "kinetic_energy": "O 94%", "motion": "bends Si₂O₇ groups"}, {"frequency_cm-1": 314, "symmetry": "E (⊥ c)", "relative_intensity": 2, "raman_active": true, "kinetic_energy": "O 84%", "motion": "bends Si₂O₇ groups"}, {"frequency_cm-1": 330, "symmetry": "E (⊥ c)", "relative_intensity": 4, "raman_active": true, "kinetic_energy": "O 82%", "motion": "bends Si₂O₇ groups"}, {"frequency_cm-1": 354, "symmetry": "B2 (∥ c)", "relative_intensity": 0, "raman_active": true, "kinetic_energy": "O 80%, Si 17%", "motion": "bends Si₂O₇ groups"}, {"frequency_cm-1": 414, "symmetry": "B1", "relative_intensity": null, "raman_active": true, "kinetic_energy": "O 91%", "motion": "bends Si₂O₇ groups"}, {"frequency_cm-1": 443, "symmetry": "A2", "relative_intensity": null, "raman_active": false, "kinetic_energy": "O 62%, Si 37%", "motion": "bends Si₂O₇ groups"}, {"frequency_cm-1": 443, "symmetry": "E (⊥ c)", "relative_intensity": 59, "raman_active": true, "kinetic_energy": "O 83%", "motion": "bends Si₂O₇ groups"}, {"frequency_cm-1": 444, "symmetry": "B1", "relative_intensity": null, "raman_active": true, "kinetic_energy": "O 58%, Si 39%", "motion": "bends Si₂O₇ groups"}, {"frequency_cm-1": 464, "symmetry": "B2 (∥ c)", "relative_intensity": 3, "raman_active": true, "kinetic_energy": "O 96%", "motion": "bends Si₂O₇ groups"}, {"frequency_cm-1": 471, "symmetry": "A1", "relative_intensity": null, "raman_active": true, "kinetic_energy": "O 97%", "motion": "bends Si₂O₇ groups"}, {"frequency_cm-1": 474, "symmetry": "E (⊥ c)", "relative_intensity": 14, "raman_active": true, "kinetic_energy": "O 68%, Si 27%", "motion": "bends Si₂O₇ groups"}, {"frequency_cm-1": 478, "symmetry": "A2", "relative_intensity": null, "raman_active": false, "kinetic_energy": "O 98%", "motion": "bends Si₂O₇ groups"}, {"frequency_cm-1": 527, "symmetry": "E (⊥ c)", "relative_intensity": 0, "raman_active": true, "kinetic_energy": "O 77%, Si 20%", "motion": "bends Si₂O₇ groups"}, {"frequency_cm-1": 569, "symmetry": "E (⊥ c)", "relative_intensity": 0, "raman_active": true, "kinetic_energy": "O 80%, Si 15%", "motion": "bends Si₂O₇ groups"}, {"frequency_cm-1": 588, "symmetry": "B2 (∥ c)", "relative_intensity": 20, "raman_active": true, "kinetic_energy": "O 79%, Si 18%", "motion": "bends Si₂O₇ groups"}, {"frequency_cm-1": 593, "symmetry": "A1", "relative_intensity": null, "raman_active": true, "kinetic_energy": "O 72%, Si 28%", "motion": "bends Si₂O₇ groups"}, {"frequency_cm-1": 647, "symmetry": "A1", "relative_intensity": null, "raman_active": true, "kinetic_energy": "Si 51%, O 49%", "motion": "stretches Si–O symmetrically"}, {"frequency_cm-1": 663, "symmetry": "B2 (∥ c)", "relative_intensity": 2, "raman_active": true, "kinetic_energy": "Si 52%, O 48%", "motion": "stretches Si–O symmetrically"}, {"frequency_cm-1": 828, "symmetry": "E (⊥ c)", "relative_intensity": 42, "raman_active": true, "kinetic_energy": "O 87%", "motion": "stretches Si–O"}, {"frequency_cm-1": 897, "symmetry": "B2 (∥ c)", "relative_intensity": 5, "raman_active": true, "kinetic_energy": "O 77%, Si 23%", "motion": "stretches Si–O symmetrically"}, {"frequency_cm-1": 898, "symmetry": "B1", "relative_intensity": null, "raman_active": true, "kinetic_energy": "O 60%, Si 40%", "motion": "stretches Si–O antisymmetrically"}, {"frequency_cm-1": 899, "symmetry": "A1", "relative_intensity": null, "raman_active": true, "kinetic_energy": "O 80%, Si 20%", "motion": "stretches Si–O symmetrically"}, {"frequency_cm-1": 900, "symmetry": "E (⊥ c)", "relative_intensity": 100, "raman_active": true, "kinetic_energy": "O 56%, Si 44%", "motion": "stretches Si–O antisymmetrically"}, {"frequency_cm-1": 971, "symmetry": "E (⊥ c)", "relative_intensity": 24, "raman_active": true, "kinetic_energy": "O 68%, Si 32%", "motion": "stretches Si–O antisymmetrically"}, {"frequency_cm-1": 977, "symmetry": "A2", "relative_intensity": null, "raman_active": false, "kinetic_energy": "O 60%, Si 40%", "motion": "stretches Si–O antisymmetrically"}, {"frequency_cm-1": 998, "symmetry": "B2 (∥ c)", "relative_intensity": 84, "raman_active": true, "kinetic_energy": "O 52%, Si 48%", "motion": "stretches Si–O antisymmetrically"}, {"frequency_cm-1": 1001, "symmetry": "A1", "relative_intensity": null, "raman_active": true, "kinetic_energy": "O 54%, Si 45%", "motion": "stretches Si–O antisymmetrically"}, {"frequency_cm-1": 1008, "symmetry": "E (⊥ c)", "relative_intensity": 13, "raman_active": true, "kinetic_energy": "O 73%, Si 27%", "motion": "stretches Si–O antisymmetrically"}]}, "structure": {"cell": {"a": 8.002, "c": 5.169}, "sites": [["Sr", "4e", 0.1655, 0.6655, 0.4931], ["Zn", "2a", 0, 0, 0], ["Si", "4e", 0.3613, 0.8613, 0.0529], ["O", "2c", 0, 0.5, 0.8393], ["O", "4e", 0.3603, 0.8603, 0.7432], ["O", "8f", 0.0799, 0.1903, 0.8012]], "relaxed_in": "r²SCAN", "starting_structure": "a calculated one from the Materials Project"}, "ground_state": {"method": "r²SCAN", "program": "dft", "energy_above_hull_meV_per_atom": 0, "magnetic_order": "none"}, "notes_on_the_results": {"notes": ["The second strongest line, at 998 cm⁻¹, is 84% as strong as the strongest, so a small error could make them change places.", "The Born charges, as means over directions and each element's atoms, are 2.46 for Sr, 2.03 for Zn, 2.91 for Si and −1.82 for O. A line's dipole needn't follow from the mean Born charges, since their principal values run from 1.55 to 2.27 for Zn and from −2.93 to −1.35 for O."]}, "run_times": {"this_property": ["r²SCAN DFPT Γ-point phonons, permittivity and Born charges with their ground state (24 atoms, 24 k-points, further k-points of its own for the field's response): 2.5 min on 4 vCPUs (Intel Xeon 6975P-C)."]}}